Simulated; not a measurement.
{"formula": "Ge", "space_group": "P4_32_12", "property": "infrared spectrum", "method": {"name": "r²SCAN, from the harmonic vibrations at Γ and the Born charges", "program": "dft", "known_error": "In our tests of r²SCAN on 200 measured infrared and Raman lines of 41 crystals, half of the frequencies were within 1.6% and nine in ten within 7%, soft ones worst, but no intensity was compared with a measurement."}, "notes": ["By symmetry, the optical modes are 4A1 + 5B1 + 4B2, seen in Raman spectra alone; 4A2, seen in infrared spectra alone; and 8E, seen in both Raman and infrared spectra.", "Only a few kinds of bond are examined in naming a mode's motion, so it may also stretch others.", "The remaining notes are on the crystal's structure and ground state.", "The measured crystal that matches it was made under high pressure, and may be only metastable at normal pressure.", "A real form can lie above another if it is made at high pressure or temperature. DFT can also misrank two forms, as r²SCAN puts rutile above anatase, and hcp Co above bcc."], "caution": "The crystal's structure or ground state is in some doubt; see the notes after the results.", "structure": {"cell": {"a": 5.948, "c": 7.09}, "sites": [["Ge", "4a", 0.0846, 0.0846, 0], ["Ge", "8b", 0.1272, 0.6692, 0.9944]], "relaxed_in": "r²SCAN", "starting_structure": "a measured one from the Crystallography Open Database"}, "values": {"infrared_active_lines": 12, "strongest_line_cm-1": 137, "its_intensity_km_per_mol": 7.63, "total_intensity_km_per_mol": 14.0, "highest_polar_longitudinal_frequency_cm-1": 274, "lines": [{"frequency_cm-1": 59, "symmetry": "B1", "relative_intensity": null, "raman_active": true}, {"frequency_cm-1": 83, "symmetry": "E (⊥ c)", "relative_intensity": 3, "raman_active": true}, {"frequency_cm-1": 90, "symmetry": "A1", "relative_intensity": null, "raman_active": true}, {"frequency_cm-1": 90, "symmetry": "E (⊥ c)", "relative_intensity": 0, "raman_active": true}, {"frequency_cm-1": 91, "symmetry": "A2 (∥ c)", "relative_intensity": 1, "raman_active": false}, {"frequency_cm-1": 95, "symmetry": "B2", "relative_intensity": null, "raman_active": true}, {"frequency_cm-1": 96, "symmetry": "B1", "relative_intensity": null, "raman_active": true}, {"frequency_cm-1": 106, "symmetry": "A1", "relative_intensity": null, "raman_active": true}, {"frequency_cm-1": 137, "symmetry": "A2 (∥ c)", "relative_intensity": 100, "raman_active": false}, {"frequency_cm-1": 156, "symmetry": "E (⊥ c)", "relative_intensity": 7, "raman_active": true}, {"frequency_cm-1": 184, "symmetry": "E (⊥ c)", "relative_intensity": 2, "raman_active": true}, {"frequency_cm-1": 190, "symmetry": "A1", "relative_intensity": null, "raman_active": true}, {"frequency_cm-1": 193, "symmetry": "B2", "relative_intensity": null, "raman_active": true}, {"frequency_cm-1": 212, "symmetry": "B1", "relative_intensity": null, "raman_active": true, "motion": "stretches Ge–Ge"}, {"frequency_cm-1": 217, "symmetry": "B2", "relative_intensity": null, "raman_active": true, "motion": "stretches Ge–Ge"}, {"frequency_cm-1": 223, "symmetry": "A2 (∥ c)", "relative_intensity": 0, "raman_active": false, "motion": "stretches Ge–Ge"}, {"frequency_cm-1": 223, "symmetry": "E (⊥ c)", "relative_intensity": 0, "raman_active": true, "motion": "stretches Ge–Ge"}, {"frequency_cm-1": 227, "symmetry": "B1", "relative_intensity": null, "raman_active": true, "motion": "stretches Ge–Ge"}, {"frequency_cm-1": 244, "symmetry": "E (⊥ c)", "relative_intensity": 22, "raman_active": true, "motion": "stretches Ge–Ge"}, {"frequency_cm-1": 268, "symmetry": "E (⊥ c)", "relative_intensity": 18, "raman_active": true, "motion": "stretches Ge–Ge"}, {"frequency_cm-1": 271, "symmetry": "A2 (∥ c)", "relative_intensity": 6, "raman_active": false, "motion": "stretches Ge–Ge"}, {"frequency_cm-1": 272, "symmetry": "A1", "relative_intensity": null, "raman_active": true, "motion": "stretches Ge–Ge"}, {"frequency_cm-1": 274, "symmetry": "E (⊥ c)", "relative_intensity": 24, "raman_active": true, "motion": "stretches Ge–Ge"}, {"frequency_cm-1": 274, "symmetry": "B1", "relative_intensity": null, "raman_active": true, "motion": "stretches Ge–Ge"}, {"frequency_cm-1": 285, "symmetry": "B2", "relative_intensity": null, "raman_active": true, "motion": "stretches Ge–Ge"}]}, "measured": ["Measured on Ge (diamond, Fd-3m): zone-centre LO phonon 298 cm⁻¹ (290 K).", "Measured on Ge (diamond, Fd-3m): zone-centre LO phonon 305 cm⁻¹.", "Measured on Ge (Fd-3m): zone-centre LO phonon 302.6 cm⁻¹."], "ground_state": {"method": "r²SCAN", "program": "dft", "energy_above_hull_meV_per_atom": 177, "magnetic_order": "none"}, "notes_on_the_results": {"notes": ["The lines are at their harmonic, transverse frequencies. Stability away from Γ wasn't calculated. Intensities are areas, averaged over directions and for a mole of the formula as it's written. A relative one has the largest as 100, and is null where symmetry forbids the line. Brackets give the direction of the field that is absorbed.", "The remaining notes are on the crystal's structure and ground state.", "Another structure of this formula, a measured one (COD 9011999) in space group Fd-3m, lies 176 meV per atom below the crystal.", "At its size, the gap in r²SCAN is typically 20 to 40% too narrow, by our tests, and can be under half the real one."]}, "run_times": {"this_property": ["r²SCAN DFPT Γ-point phonons, permittivity and Born charges with their ground state (12 atoms, 150 k-points, further k-points of its own for the field's response): 1.9 min on 16 vCPUs (AMD EPYC)."]}}